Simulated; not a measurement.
{"formula": "ScMn2Pd9", "space_group": "P4/mmm", "property": "altermagnetism and spin splitting", "method": {"name": "r²SCAN", "program": "dft", "known_error": "Its classing of a given order agreed with a second analysis for all 137 antiferromagnets in our tests, so it is as sure as the calculated order and structure."}, "notes": ["The remaining notes are on the crystal's structure and ground state.", "r²SCAN can give a metal moments that are too large, or that the real one lacks, and can choose the wrong order."], "values": {"is_altermagnet": false, "largest_spin_moment_within_a_sphere_μB": 4.18}, "structure": {"cell": {"a": 3.928, "c": 11.772}, "sites": [["Sc", "1a", 0, 0, 0], ["Mn", "2g", 0, 0, 0.3367], ["Pd", "1c", 0.5, 0.5, 0], ["Pd", "2e", 0, 0.5, 0.5], ["Pd", "2h", 0.5, 0.5, 0.3348], ["Pd", "4i", 0, 0.5, 0.1706]], "relaxed_in": "r²SCAN", "starting_structure": "a calculated one from the Alexandria database"}, "ground_state": {"method": "r²SCAN", "program": "dft", "energy_above_hull_meV_per_atom": 5, "magnetic_order": "antiferromagnetic"}, "notes_on_the_results": {"notes": ["In the calculated order, spins are parallel out to 7.86 Å, and opposed in all of the Mn–Mn pairs at 7.93 Å and in none at 8.75 Å. The real crystal's pattern can be another.", "It isn't an altermagnet, since a translation takes one spin's atoms to the other's, which makes the two spins' bands the same at every k-point. None of the orders that were searched is one."]}}